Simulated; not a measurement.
{"formula": "Sb2CNS3F11", "space_group": "P-1", "property": "Mössbauer parameters", "of": {"nucleus": "121Sb"}, "method": {"name": "r²SCAN+rVV10", "program": "dft", "known_error": "In our tests its isomer shifts missed 16 measured ones by 0.5 mm/s on average, and its quadrupole couplings missed 83 measured ones of various elements, three of them Sb's, by 10% in the median."}, "notes": ["The parameters are for atoms at rest. Velocities are for the γ ray of 37.13 keV. The coupling is eQVzz, for the ground level's tabulated quadrupole moment Q of −543 mb (Stone, IAEA, INDC(NDS)-0833, 2021). A site's number counts its element's sites in the structure's order.", "The hyperfine field rests on the calculated magnetic order, leaves out its orbital and dipolar parts, and isn't given as a value. At Sb in Pd₂MnSb it was 15% too large (Phys. Rev. C 13, OSTI 7362589).", "The isomer shift is against InSb, from the density at the nucleus by a straight line that is fitted to the measured shifts of 16 sites. In our tests that line put InSb itself at +0.47 mm/s, and not at zero. How well it ranks similar crystals hasn't been tested.", "Spin–orbit coupling is left out, which can move the gradients at and beside Sb. In our tests it moved some heavy elements' by next to nothing, and Bi's in Bi₂Se₃ by over half.", "The gradients are those of the magnetic state, whose order, uneven filling of the orbitals or slight distortion can give a site a gradient or an asymmetry that the structure's symmetry forbids.", "The remaining notes are on the crystal's structure and ground state.", "r²SCAN+rVV10 can choose the wrong magnetic order, or give one to a crystal that really has none."], "caution": "The crystal's structure or ground state is in some doubt; see the notes after the results.", "values": {"sites": {"Sb1": {"isomer_shift_mm_per_s": 9.64, "quadrupole_coupling_mm_per_s": -5.27, "Vzz_1e21_V_per_m2": 12.0, "asymmetry": 0.32, "Vzz_axis": "towards a neighbouring F", "contact_hyperfine_field_T": null}, "Sb2": {"isomer_shift_mm_per_s": 9.62, "quadrupole_coupling_mm_per_s": -5.62, "Vzz_1e21_V_per_m2": 12.8, "asymmetry": 0.23, "Vzz_axis": "towards a neighbouring F", "contact_hyperfine_field_T": null}}, "mean_isomer_shift_mm_per_s": 9.63}, "structure": {"cell": {"a": 8.389, "b": 8.488, "c": 9.981, "alpha": 99.13, "beta": 102.88, "gamma": 118.53}, "sites": [["Sb", "2i", 0.0498, 0.1892, 0.2344], ["Sb", "2i", 0.2495, 0.8591, 0.2645], ["C", "2i", 0.4619, 0.4894, 0.9242], ["N", "2i", 0.4273, 0.3486, 0.8248], ["S", "2i", 0.3373, 0.5652, 0.6664], ["S", "2i", 0.3502, 0.3237, 0.6577], ["S", "2i", 0.4195, 0.6633, 0.8847], ["F", "2i", 0.0137, 0.2774, 0.7576], ["F", "2i", 0.0331, 0.945, 0.6378], ["F", "2i", 0.0737, 0.6806, 0.7384], ["F", "2i", 0.1582, 0.0123, 0.9216], ["F", "2i", 0.1686, 0.3156, 0.1144], ["F", "2i", 0.1946, 0.0555, 0.2074], ["F", "2i", 0.1868, 0.7458, 0.0681], ["F", "2i", 0.2779, 0.3681, 0.3944], ["F", "2i", 0.3111, 1.0001, 0.4533], ["F", "2i", 0.2985, 0.6845, 0.3257], ["F", "2i", 0.5021, 0.0247, 0.2699]], "relaxed_in": "r²SCAN+rVV10", "starting_structure": "a measured one from the Crystallography Open Database"}, "ground_state": {"method": "r²SCAN+rVV10", "program": "dft", "energy_above_hull_meV_per_atom": 83, "magnetic_order": "ferromagnetic", "kind_of_order_is_decided_in_this_method": false}, "notes_on_the_results": {"notes": ["At Sb1 the calculation gives a contact hyperfine field of +1.4 T, counted as positive along the crystal's net spin moment.", "At Sb2 the calculation gives a contact hyperfine field of +0.4 T, counted as positive along the crystal's net spin moment.", "By Löwdin's projections, Sb1's valence shell holds 0.88 s and 1.45 p electrons, of which the p orbital along the axis of Vzz holds 0.48 electrons, and the two across it 0.48 each on average; Sb2's valence shell holds 0.88 s and 1.45 p electrons, of which the p orbital along the axis of Vzz holds 0.49 electrons, and the two across it 0.48 each on average. These counts move charge from anions to cations, so they compare only between sites with like neighbours, and to about 0.03 electron. In our tests an imbalance of under 0.2 electron followed the gradient poorly. In a few test crystals an s electron was worth about −19 mm/s of shift, and a p electron +1.", "The remaining notes are on the crystal's structure and ground state.", "Its volume ends 6% smaller than in the measured structure from which it began. The calculation leaves out thermal and zero-point expansion.", "The magnetic order is undecided, since the lowest states are too close to rank with confidence.", "The gap depends on the order: in r²SCAN+rVV10 and on the same k-points, another state, with opposed spins and no net moment, has a gap that is 0.05 eV wider.", "Where a spin is spread over several atoms, as here, the gap in r²SCAN+rVV10 was typically about half of HSE06's in our tests."]}, "run_times": {"this_property": ["r²SCAN+rVV10 single point with electric field gradients (36 atoms, 80 k-points, spin-polarised): 57 s on 16 vCPUs (AMD EPYC).", "r²SCAN+rVV10 single point (36 atoms, 80 k-points, spin-polarised): 60 s on 16 vCPUs (AMD EPYC).", "Together these used 31 vCPU-minutes."]}}